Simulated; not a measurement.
{"formula": "Mg3HgO4", "space_group": "Cmmm", "property": "point defect", "of": {"defect": "O vacancy", "site": ["O", "4h", 0.2184, 0, 0.5]}, "method": {"name": "r²SCAN supercell at one k-point, searched from several starting structures in PBEsol, corrected for its size, and set against HSE06's band edges", "program": "VASP 6.6.1, with our DFT code for the band edges and the permittivity, and pydefect 0.10.1 for the correction", "known_error": "Seven anion vacancies' levels were 0.6 eV from measured ones on average; formation energies were 0.5 eV off for Schottky and Frenkel pairs, nearly all in halides, and a like calculation of neutral oxygen vacancies was 0.8 eV off."}, "notes": ["The remaining notes are on the crystal's structure and ground state.", "The gap in r²SCAN is typically 20 to 30% too narrow, by our tests."], "caution": "Some of these results are doubtful; see the notes after them.", "structure": {"cell": {"a": 6.297, "b": 8.805, "c": 3.1}, "sites": [["Mg", "2a", 0, 0, 0], ["Mg", "4f", 0.25, 0.25, 0.5], ["Hg", "2b", 0.5, 0, 0], ["O", "4h", 0.2184, 0, 0.5], ["O", "4i", 0, 0.2371, 0]], "relaxed_in": "r²SCAN", "starting_structure": "a guess, made by putting other elements into a known structure and scaling its cell"}, "values": {"host_band_gap_eV": 2.15, "stable_charges": [2, 0], "further_charges_may_be_stable": true, "transition_levels": [{"charges": "+2/0", "above_valence_band_eV": 1.18, "below_conduction_band_eV": 0.97}], "formation_energy_with_fermi_level_at_valence_band_top_eV": {"+2": -0.59, "+1": 0.59, "0": 1.77}, "formation_energy_with_fermi_level_in_mid_gap_eV": 1.55, "growth_for_these_energies": {"chemical_potentials_from_elements_at_0_K_eV": {"O": -0.81}, "in_equilibrium_with": ["the phases into which the crystal would decompose, in its place", "elemental Hg", "solid MgO from the Materials Project", "solid MgHgO₂ (structure by analogy)"]}, "capture_of_a_carrier": {"charge_before": 0, "captures": "hole", "zero_phonon_line_eV": 1.17, "relaxation_energy_eV": 0.69, "mean_phonon_energy_meV": 44, "huang_rhys_factor": 15.7, "classical_barrier_to_nonradiative_capture_eV": 0.09, "emission_peak_if_radiative_eV": null, "emission_width_at_300_K_eV": null}}, "ground_state": {"method": "r²SCAN", "program": "our DFT code", "energy_above_hull_meV_per_atom": 171, "magnetic_order": "none"}, "notes_on_the_results": {"notes": ["Charges from +2 to 0 were calculated, in a supercell of 96 atoms whose images lie 10.8 Å apart. There, at one mean-value k-point, away from Γ, VASP relaxed seven defect structures with PBEsol, and then, with r²SCAN, the best at each charge that the defect held. A relaxation stops, often at its first step in the second functional, once it is predicted to gain under 4 meV more in the first or 8 meV in the second, and that gain is counted. One that runs out of steps may have up to 50 meV left. The size correction (after Kumagai and Oba) uses a static permittivity of 18 to 22 by axis. Of two sites it is on the one that is lowest at a charge of +2, by 0.82 eV in PBEsol. Its other charges were started only there, and on another site its levels may differ.", "Aligned by the mean electrostatic potential, HSE06's valence-band top lies 0.74 eV below r²SCAN's, and its conduction-band bottom 0.17 eV above r²SCAN's, whose gap is 1.23 eV with the supercell's settings. These values leave out spin–orbit coupling, which narrows the ground state's gap by 0.05 eV. Unless it is said below, a deep level stays put while those edges move, so its depth changes by that edge's shift.", "The level (+2/0) takes more than one electron at once, but there the charge +1 lies 0.01 eV higher, so near that a negative U isn't shown.", "At a charge of +2, its 4 nearest Mg (at first 2.07 to 2.21 Å away) move about 0.2 Å outwards, and its 2 nearest Hg (at first 2.35 Å away) move about 0.1 Å inwards. At a charge of 0, its 4 nearest Mg (at first 2.07 to 2.21 Å away) move about 0.2 Å outwards, and its 2 nearest Hg (at first 2.35 Å away) move about 0.45 Å inwards.", "By these energies the crystal can't form from O₂ at 1000 K and 1 bar (−1.10 eV for O), so, of the growths that its competing phases allow, the one that needs the least of that gas is taken, whether or not it is the best. These energies put the crystal 171 meV per atom above its competing phases of other formulas, so it is taken as level with them, which narrows the chemical potentials' range or fixes them.", "At a charge of 0 the defect can capture a hole from the valence-band top, which frees 1.17 eV. The atoms then move, by 3.7 amu^½ Å in mass-weighted distance, and give 0.69 eV to phonons, so the emission peaks at 0.48 eV. Of that relaxation, 0.31 eV is the correction for the cell's size, mostly for the ions' polarisation beyond it. The motion and its forces are only those within the cell. By the forces that set off that motion, the phonons' mean energy is 44 meV, and so the Huang–Rhys factor is 16. That makes the band 0.41 eV wide at half its height in the cold, and 0.49 eV at 300 K. The two states' parabolas cross 0.09 eV up, which is the classical barrier to capture without light. Any error in HSE06's gap passes into these energies. This capture is at the level (+1/0), 1.17 eV above the valence-band top and 0.97 eV below the conduction-band bottom. That isn't among the levels above, since the state at a charge of +1 misses being stable by 0.01 eV where it comes nearest. In that state, with one unpaired electron and 50% of the atoms' spin on one O and two Hg, its 4 nearest Mg (at first 2.07 to 2.21 Å away) move about 0.2 Å outwards, and its 2 nearest Hg (at first 2.35 Å away) move about 0.3 Å inwards. Stiff modes rule the phonons' mean energy, so the Huang–Rhys factor is a lower bound. By these energies so much of what the capture frees goes to phonons that it would hardly give light, so its peak and width are only for information. The hole is taken from its band's edge, though by this method it first traps itself in this crystal, by 0.34 eV, which would lower the zero-phonon line by as much. In our tests in GaN, this method's emission peaks were 0.15 to 0.9 eV too low.", "No run was made at a negative charge, since the search stops where PBEsol shows no level of the defect's own for more electrons, so such a state isn't ruled out.", "With the Fermi level less than 0.30 eV above the valence-band top its energy is below zero, so it would form until it had pushed the Fermi level back. No growth is in equilibrium with so unstable a crystal. Its own atoms' chemical potentials are on average 0.17 eV higher than those that are used, and one element's may be many times that, which would shift the formation energies, but not the levels."]}, "run_times": {"this_property": ["Our DFT code, r²SCAN single point (8 atoms, 120 k-points): 4 s on 4 vCPUs (AMD EPYC).", "Our DFT code, HSE06 single point with band energies (8 atoms, 225 k-points, bands at 4 k-points): 50 s on 16 vCPUs (AMD EPYC).", "Our DFT code, r²SCAN single point with band energies (8 atoms, 250 k-points, bands at 4 k-points): 4 s on 4 vCPUs (AMD EPYC).", "Our DFT code, r²SCAN DFPT Γ-point phonons, permittivity and Born charges with their ground state (8 atoms, 180 k-points, further k-points of its own for the field's response): 21 s on 16 vCPUs (AMD EPYC).", "pydefect, finite-size charge corrections, 9 runs: 2 to 4 s each on 4 vCPUs, summing to 25 s.", "Its runs, timed or not, include those on the perfect crystal, and any on an element, but not those behind its hull of competing phases."]}}